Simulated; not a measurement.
{"formula": "Ca4Ta2O9", "space_group": "P2_1/c", "property": "relaxed structure and formation energy", "method": {"name": "r²SCAN", "program": "dft", "known_error": "On oxides and halides in our tests, it missed measured formation enthalpies by 0.07 eV per atom and volumes by 1% on average. Its competing phases and elements may have used any of our builds. Put on one zero, their energies agreed within 0.13 meV per atom in nine of ten, but about one magnetic run in fifty ended in another state."}, "notes": ["A learned potential took the relaxation's first steps, and DFT finished it. No distortion of lower symmetry was looked for, except any that an order of spins or orbitals brings, so the crystal may be unstable against one.", "The values with spin–orbit coupling rest on a further run, with no atom moved. All the others leave it out.", "The hull is built from a list of measured and predicted phases of these elements, in the same method. Most of those were relaxed by a learned potential and then loosely by DFT, which in a few left the potential's cell as it was.", "In our tests the cohesive energies of 22 transition metals missed by 0.4 eV per atom on average, and a compound carries its elements' errors in proportion.", "A label such as Ca1 counts that element's sites, in the structure's order.", "The formation energy is relative to fcc Ca, bcc Ta and O₂ molecules.", "The relaxed crystal is itself among the listed phases, one from the Materials Project.", "In a wide-gap oxide of Ti, V, Nb, Ta, Mo or W, the gap in r²SCAN is typically 0 to 15% below the measured edge of absorption, by our tests."], "structure": {"cell": {"a": 9.807, "b": 5.519, "c": 17.046, "beta": 124.04}, "sites": [["Ca", "2a", 0, 0, 0], ["Ca", "2d", 0.5, 0, 0.5], ["Ca", "4e", 0.0463, 0.0196, 0.395], ["Ca", "4e", 0.2855, 0.5033, 0.7709], ["Ca", "4e", 0.3773, 0.0183, 0.0715], ["Ta", "4e", 0.174, 0.5079, 0.3358], ["Ta", "4e", 0.3322, 0.5105, 0.1641], ["O", "4e", 0.0458, 0.699, 0.7498], ["O", "4e", 0.1226, 0.6154, 0.4238], ["O", "4e", 0.172, 0.1702, 0.5533], ["O", "4e", 0.1979, 0.7039, 0.6293], ["O", "4e", 0.2236, 0.0923, 0.735], ["O", "4e", 0.2638, 0.2103, 0.4038], ["O", "4e", 0.378, 0.6783, 0.3987], ["O", "4e", 0.4434, 0.6183, 0.1069], ["O", "4e", 0.48, 0.2089, 0.2176]], "relaxed_in": "r²SCAN", "before_relaxation": {"source": "a calculated one from the Materials Project", "space_group": "P2_1/c", "cell": {"a": 9.825, "b": 5.531, "c": 17.076, "beta": 124.01}, "sites": [["Ca", "2a", 0, 0, 0], ["Ca", "2d", 0.5, 0, 0.5], ["Ca", "4e", 0.0463, 0.0199, 0.3951], ["Ca", "4e", 0.2854, 0.5027, 0.771], ["Ca", "4e", 0.3768, 0.0186, 0.0713], ["Ta", "4e", 0.1739, 0.5084, 0.3356], ["Ta", "4e", 0.3325, 0.5107, 0.1643], ["O", "4e", 0.0457, 0.6983, 0.7499], ["O", "4e", 0.1228, 0.6151, 0.4239], ["O", "4e", 0.1719, 0.1701, 0.5534], ["O", "4e", 0.1982, 0.7034, 0.6293], ["O", "4e", 0.2235, 0.0914, 0.7349], ["O", "4e", 0.264, 0.2107, 0.4035], ["O", "4e", 0.3779, 0.6788, 0.3985], ["O", "4e", 0.4432, 0.6179, 0.1067], ["O", "4e", 0.4799, 0.2093, 0.2178]]}}, "values": {"formation_energy_eV_per_atom": -3.342, "energy_above_hull_meV_per_atom": 0, "cohesive_energy_eV_per_atom": 6.66, "band_gap_eV": 4.52, "gap_is_direct": true, "least_direct_gap_eV": 4.52, "density_g_per_cm3": 5.79, "volume_Å3_per_atom": 12.74, "magnetic_order": "none", "formation_energy_with_spin_orbit_eV_per_atom": -3.341, "band_gap_with_spin_orbit_eV": 4.47, "least_direct_gap_with_spin_orbit_eV": 4.47, "dimensions_of_bonding": 3, "is_polar": false, "nearest_neighbours_Å": {"Ta–O": 1.91, "Ca–O": 2.26}, "neighbours": {"Ca1 and Ca2": "6 O at 2.26 to 2.30 Å [CaO₆ octahedron, angles 83 to 97°]", "Ca3 and Ca4": "8 O at 2.31 to 2.93 Å [1 more O at 3.30 to 3.35 Å]", "Ca5": "8 O at 2.28 to 3.14 Å [1 more O at 3.36 Å]", "Ta1 and Ta2": "6 O at 1.91 to 2.14 Å [TaO₆ octahedron, uneven bonds, angles 83 to 96°]", "O1": "2 Ta at 2.07 and 2.14 Å (152° apart) and 3 Ca (1 at 2.42, 1 at 2.61 and 1 at 2.75 Å)", "O2 and O8": "1 Ta at 1.92 Å and 3 Ca at 2.28 to 2.47 Å", "O3 and O7": "1 Ta at 1.91 to 1.93 Å and 4 Ca (3 at 2.29 to 2.54 and 1 at 2.93 to 3.14 Å)", "O4 and O6": "1 Ta at 1.92 Å and 4 Ca (2 at 2.26 to 2.34 and 2 at 2.67 to 2.84 Å)", "O5": "2 Ta at 2.09 and 2.11 Å (146° apart) and 2 Ca at 2.34 and 2.39 Å", "O9": "2 Ta at 2.05 and 2.12 Å (149° apart) and 3 Ca (1 at 2.35, 1 at 2.71 and 1 at 2.79 Å)"}, "shortest_distances_of_other_pairs_Å": {"Ca–Ca": 3.18, "Ca–Ta": 3.26}, "lowest_mixture_of_other_formulas": [{"formula": "Ca5Ta4O15", "space_group": "P-3c1", "share_of_atoms": 0.8, "formation_energy_eV_per_atom": -3.33, "structure_is_by_analogy": true}, {"formula": "CaO", "space_group": "Fm-3m", "share_of_atoms": 0.2, "formation_energy_eV_per_atom": -3.219, "structure_is_from": "the Materials Project"}], "energy_above_that_mixture_meV_per_atom": -35}, "notes_on_the_results": {"notes": ["Through its 6 to 8 O, each Ca shares faces with 0 to 2 Ca and 0 to 2 Ta, edges with 4 to 6 Ca and 0 to 4 Ta, and corners with 2 to 7 Ca and 1 to 6 Ta. Through its 6 O, each Ta shares faces with 2 Ca, edges with 4 Ca, and corners with 5 Ca and 3 Ta (Ta–O–Ta 146 to 152°).", "Another structure of this formula, one from the Materials Project in space group P-3c1, lies 16 meV per atom above the crystal.", "No moments survive from a start with parallel spins.", "The band gap is direct, at Γ."]}, "run_times": {"relaxation_and_ground_state": ["The learned potential PET-MAD, first guess at the structure, which DFT may not use (60 atoms): 13 s on 4 vCPUs (AMD EPYC).", "r²SCAN single point, 2 runs (60 atoms): 26 s (16 k-points, spin-polarised) and 38 s (60 k-points) on 16 vCPUs (AMD EPYC).", "r²SCAN single point (60 atoms, 8 k-points): 17 s on 4 vCPUs (AMD EPYC).", "r²SCAN relaxation (60 atoms, 16 k-points, 5 steps): 20 s on 16 vCPUs (AMD EPYC).", "r²SCAN single point with band energies, 2 runs (60 atoms, 16 k-points): 19 s (bands at 25 k-points) and 28 s (bands at 41 k-points) on 16 vCPUs (AMD EPYC).", "r²SCAN+SOC single point with band energies (60 atoms, 8 k-points, bands at 13 k-points): 89 s on 16 vCPUs (AMD EPYC).", "Together these used 61 vCPU-minutes."]}}